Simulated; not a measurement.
{"series": "Ions by the loss of SMe2 from MCp(SMe2), in the gas", "what_changes": "the central atom, M", "about": "These values are gathered from the members' own records, and the series may have further members that aren't given here. A pair of members is compared in the methods that have both. The methods disagree on it if two put it in opposite orders, each by more than any stated margin, and it's otherwise too close to tell if one is within that margin. Signs are counted likewise. A percentage is null where the mean size is within the margin. Agreement between methods doesn't show that they're right.", "quantities": [{"quantity": "the threshold at 0 K of dissociative ionisation, in eV", "methods_and_checks": ["A threshold is the least energy that an electron has to bring for the parts at rest, with no barrier or resonance calculated, and a negative one means that the step gives out energy. Single points in PySCF, in a triple-zeta basis with diffuse functions (quadruple zeta for CCSD(T)), on ωB97X-D3(BJ) structures, with a shared spin–orbit shift and, unless the value is vertical, zero-point energy. A member may never have been made. Each ion has the lowest form that any start reached. Other isomers weren't searched for, and may lie lower. The check that follows covers only the members that are marked as within it. On 16 measured thresholds of dissociative ionisation (of halomethanes, three hydrides and three carbonyls), ωB97M-V is off by a mean of 0.25 eV (2.1%), which passes the limit of 3% that was set beforehand, as do its trends."], "members": [{"member": "e⁻ + CoCp(SMe2) → CoCp⁺ + Me2S + 2 e⁻", "ωB97M-V": 8.08, "PBE0-D3(BJ)": 8.1, "r²SCAN-D4": 8.44, "B2GP-PLYP-D3(BJ)": 8.59}, {"member": "e⁻ + RhCp(SMe2) → RhCp⁺ + Me2S + 2 e⁻", "note": "The methods disagree on the spin of RhCp(SMe2): the singlet is lower in B2GP-PLYP-D3(BJ), by up to 0.13 eV. The relaxed RhCp(SMe2) is taken as the triplet in every method.", "ωB97M-V": 7.78, "PBE0-D3(BJ)": 7.91, "r²SCAN-D4": 8.04, "B2GP-PLYP-D3(BJ)": 7.87}, {"member": "e⁻ + IrCp(SMe2) → IrCp⁺ + Me2S + 2 e⁻", "note": "The triplet of IrCp(SMe2) lies too close to its singlet to be sure of its spin.", "ωB97M-V": 8.4, "PBE0-D3(BJ)": 8.64, "r²SCAN-D4": 8.87, "B2GP-PLYP-D3(BJ)": 8.81}, {"member": "e⁻ + CuCp(SMe2) → CuCp⁺ + Me2S + 2 e⁻", "ωB97M-V": 9.06, "PBE0-D3(BJ)": 9.12, "r²SCAN-D4": 9.31, "B2GP-PLYP-D3(BJ)": 9.34}], "agreement": {"margin": 0.05, "all methods": {"on_each_member's_sign": {"agree": 4, "disagree": 0}, "on_each_pair's_order": {"agree": 6, "disagree": 0}}, "PBE0-D3(BJ) against ωB97M-V": {"on_each_member's_sign": {"agree": 4, "disagree": 0}, "on_each_pair's_order": {"agree": 6, "disagree": 0}, "mean_difference": 0.112, "mean_absolute_difference_as_percent_of_the_mean_size": 1.4, "mean_absolute_difference_in_changes_between_members_as_percent_of_their_mean_size": 17.5}, "r²SCAN-D4 against ωB97M-V": {"on_each_member's_sign": {"agree": 4, "disagree": 0}, "on_each_pair's_order": {"agree": 6, "disagree": 0}, "mean_difference": 0.335, "mean_absolute_difference_as_percent_of_the_mean_size": 4.0, "mean_absolute_difference_in_changes_between_members_as_percent_of_their_mean_size": 18.3}, "B2GP-PLYP-D3(BJ) against ωB97M-V": {"on_each_member's_sign": {"agree": 4, "disagree": 0}, "on_each_pair's_order": {"agree": 6, "disagree": 0}, "mean_difference": 0.322, "mean_absolute_difference_as_percent_of_the_mean_size": 3.9, "mean_absolute_difference_in_changes_between_members_as_percent_of_their_mean_size": 33.4}}}, {"quantity": "the threshold at 0 K of dissociative attachment, with the electron on what remains, in eV", "methods_and_checks": ["A threshold is the least energy that an electron has to bring for the parts at rest, with no barrier or resonance calculated, and a negative one means that the step gives out energy. Single points in PySCF, in a triple-zeta basis with diffuse functions (quadruple zeta for CCSD(T)), on ωB97X-D3(BJ) structures, with a shared spin–orbit shift and, unless the value is vertical, zero-point energy. A member may never have been made. Each ion has the lowest form that any start reached. Other isomers weren't searched for, and may lie lower. Thresholds of attachment aren't checked against measurements."], "members": [{"member": "e⁻ + CoCp(SMe2) → CoCp⁻ + Me2S", "note": "CoCp⁻ keeps 1 imaginary mode, of up to 175i cm⁻¹, which pushing the atoms that way didn't remove.", "ωB97M-V": 0.69, "PBE0-D3(BJ)": 0.66, "r²SCAN-D4": 0.72, "B2GP-PLYP-D3(BJ)": 0.75}, {"member": "e⁻ + RhCp(SMe2) → RhCp⁻ + Me2S", "note": "The methods disagree on the spin of RhCp(SMe2): the singlet is lower in B2GP-PLYP-D3(BJ), by up to 0.13 eV. The relaxed RhCp(SMe2) is taken as the triplet in every method.", "ωB97M-V": 0.71, "PBE0-D3(BJ)": 0.74, "r²SCAN-D4": 0.77, "B2GP-PLYP-D3(BJ)": 0.82}, {"member": "e⁻ + IrCp(SMe2) → IrCp⁻ + Me2S", "note": "The triplet of IrCp(SMe2) lies too close to its singlet to be sure of its spin.", "ωB97M-V": 0.92, "PBE0-D3(BJ)": 1.1, "r²SCAN-D4": 1.07, "B2GP-PLYP-D3(BJ)": 1.32}, {"member": "e⁻ + CuCp(SMe2) → CuCp⁻ + Me2S", "note": "CuCp⁻ keeps 1 imaginary mode, of up to 67i cm⁻¹, which pushing the atoms that way didn't remove.", "ωB97M-V": 0.82, "PBE0-D3(BJ)": 0.81, "r²SCAN-D4": 0.91, "B2GP-PLYP-D3(BJ)": 0.95}], "agreement": {"margin": 0.05, "all methods": {"on_each_member's_sign": {"agree": 4, "disagree": 0}, "on_each_pair's_order": {"agree": 5, "disagree": 0, "too_close_to_tell": 1}}, "PBE0-D3(BJ) against ωB97M-V": {"on_each_member's_sign": {"agree": 4, "disagree": 0}, "on_each_pair's_order": {"agree": 5, "disagree": 0, "too_close_to_tell": 1}, "mean_difference": 0.0425, "mean_absolute_difference_as_percent_of_the_mean_size": 8.0, "mean_absolute_difference_in_changes_between_members_as_percent_of_their_mean_size": 83.7}, "r²SCAN-D4 against ωB97M-V": {"on_each_member's_sign": {"agree": 4, "disagree": 0}, "on_each_pair's_order": {"agree": 5, "disagree": 0, "too_close_to_tell": 1}, "mean_difference": 0.0825, "mean_absolute_difference_as_percent_of_the_mean_size": 10.5, "mean_absolute_difference_in_changes_between_members_as_percent_of_their_mean_size": 48.7}, "B2GP-PLYP-D3(BJ) against ωB97M-V": {"on_each_member's_sign": {"agree": 4, "disagree": 0}, "on_each_pair's_order": {"agree": 5, "disagree": 0, "too_close_to_tell": 1}, "mean_difference": 0.175, "mean_absolute_difference_as_percent_of_the_mean_size": 22.3, "mean_absolute_difference_in_changes_between_members_as_percent_of_their_mean_size": 130.0}}}]}